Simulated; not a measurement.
{"formula": "Ag2NiMnO4", "space_group": "P2/m", "property": "electronic permittivity and Born charges", "method": {"name": "HSE06 perturbation theory, with the ions held, on the structure from r²SCAN+U (U = 2.4 eV on Ni and 1.7 eV on Mn), in its magnetic order", "program": "dft", "known_error": "In our tests of HSE06 on 15 magnetic insulators, beside four in which it gave no value or didn't finish, the electronic permittivity was typically 6% from the measured one, and no crystal's mean error was much over 10%, except in two compounds of Eu, whose values were 20 and 51% too high."}, "notes": ["The indices and the reflectance, at normal incidence, hold well below the gap and above the vibrations, and the polarisability is by Clausius and Mossotti's relation. A single permittivity is a mean over directions, and the single index and the reflectance follow from the mean electronic permittivity. The principal indices are listed lowest first, and the birefringence is their spread.", "Tensors have x along a and y in the plane of a and b, and a Born tensor is that of the atom at its site's listed position, with a row for each direction of the field. An element's sites are numbered in the structure's order.", "The structure's stability wasn't tested in HSE06.", "The remaining notes are on the crystal's structure and ground state.", "In our tests on oxides, the gap in r²SCAN with a U missed measured ones by 0.5 eV on average, and was about as often too wide as too narrow.", "r²SCAN+U can choose the wrong magnetic order, or give one to a crystal that really has none."], "caution": "Some of these results are doubtful; see the notes after them.", "structure": {"cell": {"a": 5.189, "b": 2.948, "c": 6.424, "beta": 106.51}, "sites": [["Ag", "1a", 0, 0, 0], ["Ag", "1e", 0.5, 0.5, 0], ["Ni", "1f", 0, 0.5, 0.5], ["Mn", "1g", 0.5, 0, 0.5], ["O", "2m", 0.1325, 0, 0.3378], ["O", "2n", 0.4094, 0.5, 0.6615]], "relaxed_in": "r²SCAN+U (U = 2.4 eV on Ni and 1.7 eV on Mn)", "starting_structure": "a calculated one, made by putting other elements into a structure from the Materials Project or the Crystallography Open Database and relaxing it with the learned potential PET-OMat"}, "values": {"electronic_permittivity": 7.03, "refractive_index": 2.65, "principal_refractive_indices": [2.524, 2.693, 2.73], "birefringence": 0.206, "reflectance_below_the_gap": 0.204, "electronic_polarisability_Å3_per_formula_unit": 15.0, "electronic_permittivity_tensor": [[7.08, 0, 0.34], [0, 7.46, 0], [0.34, 0, 6.54]], "born_charges_e": [{"site": "Ag1", "mean": 1.08, "tensor": [[0.44, 0, 0.36], [0, 0.69, 0], [0.13, 0, 2.11]]}, {"site": "Ag2", "mean": 1.23, "tensor": [[0.99, 0, -0.12], [0, 0.73, 0], [-0.2, 0, 1.95]]}, {"site": "Ni", "mean": 1.95, "tensor": [[2.77, 0, -0.51], [0, 2.04, 0], [-0.27, 0, 1.03]]}, {"site": "Mn", "mean": 4.34, "tensor": [[4.29, 0, 0.91], [0, 5.93, 0], [1.1, 0, 2.81]]}, {"site": "O1", "mean": -2.1, "tensor": [[-2.66, 0, -0.53], [0, -1.52, 0], [-0.83, 0, -2.12]]}, {"site": "O2", "mean": -2.2, "tensor": [[-1.58, 0, 0.2], [0, -3.17, 0], [0.45, 0, -1.83]]}]}, "ground_state": {"method": "r²SCAN+U", "program": "dft", "energy_above_hull_meV_per_atom": 0, "magnetic_order": "antiferromagnetic"}, "notes_on_the_results": {"notes": ["Those differ slightly, which adds to the error of any difference between the runs, and can by itself fail a check.", "The field's first k-mesh was too coarse, so HSE06's response is from a finer one.", "Where the gap without exact exchange is narrow or closed, as it is here, HSE06's electronic permittivity can be far off.", "The remaining notes are on the crystal's structure and ground state.", "In rougher runs, whose k-points may differ, another magnetic order lies only 2.1 meV per Ni or Mn atom above the one that is given, and has a gap in r²SCAN+U that is about 0.4 eV narrower."]}, "run_times": {"this_property": ["HSE06 single point (16 atoms, 48 k-points, spin-polarised): 48 s on 16 vCPUs (AMD EPYC).", "HSE06 DFPT permittivity and Born charges with their ground state (16 atoms, 48 k-points, spin-polarised): 38 min on 32 vCPUs (AMD EPYC).", "PBEsol+U single point, 12 runs (16 atoms, spin-polarised): from 8 s (30 k-points, light settings) to 19 s (48 k-points) on 4 vCPUs (AMD EPYC), summing to 2.6 min.", "PBEsol+U single point (16 atoms, 192 k-points, spin-polarised): 12 s on 16 vCPUs (AMD EPYC).", "PBEsol+U search for the lowest filling of the orbitals, 2 runs (16 atoms, 15 k-points, spin-polarised, light settings): 5 to 9 s each on 4 vCPUs (AMD EPYC).", "PBEsol+U single point with band energies, 2 runs (16 atoms, 192 k-points, spin-polarised): 15 s (bands at 20 k-points) and 27 s (bands at 193 k-points) on 16 vCPUs (AMD EPYC).", "HSE06 DFPT permittivity and Born charges with their ground state (16 atoms, 200 k-points, further k-points of its own for the field's response, spin-polarised): 35 min on 32 vCPUs (AMD EPYC).", "Together these used 40 vCPU-hours."]}}